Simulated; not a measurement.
{"formula": "Na2Ti(BO3)2", "space_group": "C2/m", "property": "effective masses", "method": {"name": "r²SCAN without spin–orbit coupling or phonons, as the bare bands' conductivity masses, averaged over each edge's carriers at 300 K", "program": "The DFT code and BoltzTraP2 26.3.1", "known_error": "In our tests against HSE06 with spin–orbit coupling, r²SCAN's mean masses were 8% off for the electrons of 12 semiconductors and 13% off for the holes of nine, which were mostly too light."}, "notes": ["A carrier's mass is the harmonic mean over directions.", "The distance to the next band is the least at one k-point, among the states within 0.1 eV of the edge.", "The remaining notes are on the crystal's structure and ground state.", "The gap in r²SCAN is typically 20 to 30% too narrow, by our tests."], "structure": {"cell": {"a": 8.514, "b": 5.078, "c": 5.912, "beta": 118.1}, "sites": [["Na", "4i", 0.1982, 0, 0.6461], ["Ti", "2a", 0, 0, 0], ["B", "4i", 0.4315, 0, 0.2154], ["O", "4i", 0.2539, 0, 0.1382], ["O", "8j", 0.0245, 0.2674, 0.2559]], "relaxed_in": "r²SCAN", "starting_structure": "a calculated one from the Alexandria database"}, "values": {"electron_mass_mₑ": 2.9, "electron_masses_by_direction_mₑ": {"along b": 1.9, "at 16° from c": 3.1, "at 16° from the normal to the bc plane": 5.4}, "electron_density_of_states_mass_mₑ": 2.9, "effective_density_of_conduction_states_at_300_K_per_cm3": 1.3e+20, "conduction_bottom_at": "Γ", "distance_to_the_next_conduction_band_eV": 0.31, "hole_mass_mₑ": 2.5, "hole_masses_by_direction_mₑ": {"along b": 1.5, "at 6° from a": 2.1, "at 6° from the normal to the ab plane": 17}, "hole_density_of_states_mass_mₑ": 4.3, "effective_density_of_valence_states_at_300_K_per_cm3": 2.2e+20, "valence_top_at": "Γ", "distance_to_the_next_valence_band_eV": 0.12}, "ground_state": {"method": "r²SCAN", "program": "dft", "energy_above_hull_meV_per_atom": 8, "magnetic_order": "none"}, "run_times": {"this_property": ["r²SCAN single point with band energies, 3 runs (11 atoms, 84 k-points): from 6 s (bands at 144 k-points) to 17 s (bands at 143 k-points) on 4 vCPUs, summing to 30 s.", "r²SCAN single point with band energies, 3 runs (11 atoms, 84 k-points): from 6 s (bands at 320 k-points) to 10 s (bands at 282 k-points) on 16 vCPUs (Intel Xeon), summing to 24 s.", "BoltzTraP2, band interpolation and Boltzmann transport (11 atoms, 4 bands, 541 irreducible k-points): 9 s on 4 vCPUs (AMD EPYC).", "Together these used 9.0 vCPU-minutes."]}}